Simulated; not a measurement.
{"formula": "HoHO", "space_group": "F-43m", "property": "band gap", "method": {"name": "HSE06, without phonons or spin–orbit coupling", "program": "our DFT code"}, "notes": ["HSE06's band edges were sought on its k-mesh, at points where the ground state's bands lie at or near their edges, and where its own levels pointed to a narrower gap. So a place that symmetry doesn't fix is usually taken from those bands, and is only rough.", "Real 4f levels can lie within the gap, and absorb light below it.", "Coordinates of k are in the reciprocal axes of the conventional cell.", "The remaining notes are on the crystal's structure and ground state.", "Ho is calculated as trivalent, with its 4f electrons held in the core, so their moment and levels are left out. Its PAW file is pslibrary's, regenerated with an added f projector that was set by agreement with VASP."], "values": {"band_gap_eV": 4.99, "gap_type": "indirect", "valence_top_at": "near k = (0.37, 0.37, 0.37)", "conduction_bottom_at": "near k = (0.52, 0, 0)", "least_direct_gap_eV": 5.48, "least_direct_gap_at": "near k = (0.51, 0.01, 0.01)"}, "structure": {"cell": {"a": 5.232}, "sites": [["Ho", "4a", 0, 0, 0], ["O", "4c", 0.25, 0.25, 0.25], ["H", "4d", 0.75, 0.75, 0.75]], "relaxed_in": "r²SCAN", "starting_structure": "a calculated one from the Open Quantum Materials Database"}, "ground_state": {"method": "r²SCAN", "program": "our DFT code", "energy_above_hull_meV_per_atom": 0, "band_gap_eV": 4.2, "magnetic_order_without_4f_moments": "none"}, "notes_on_the_results": {"on_the_method": {"known_error": "In our tests on crystals other than halides to which it gave 4 to 6 eV, HSE06 missed 14 measured band gaps by 0.4 eV on average, nearly always too narrow, and 28 edges of absorption by as much, either way."}}, "run_times": {"this_property": ["Our DFT code, HSE06 single point with band energies (3 atoms, 5×5×5 k-mesh, bands at 6 k-points): 14 s on 16 vCPUs (AMD EPYC)."]}}